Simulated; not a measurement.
{"formula": "CoRuGaAl", "space_group": "F-43m", "property": "plasma frequency and Fermi velocity", "method": {"name": "r²SCAN", "program": "The DFT code and BoltzTraP2 26.3.1", "known_error": "In our tests on 28 metals, its plasma frequencies missed the measured ones by 13% in the median and were mostly too high, most of all in the magnets Fe and FeSn, at 1.7 and 2.6 times the measured."}, "notes": ["BoltzTraP2 interpolated the bands from 213 irreducible k-points. The sums over the Fermi surface are at 300 K, without spin–orbit coupling, averaged over magnetic domains. The plasma frequency is Drude's, unscreened. All electrons are taken to have one mean free path λ, which isn't calculated. Correlations that make electrons heavier are left out.", "These are the figures of the magnetic order that is given, and can change much with that order.", "The remaining notes are on the crystal's structure and ground state.", "r²SCAN puts the magnetic metals Cr, Fe and Co too low in energy beside many of their compounds, so one that has been made can seem unstable, most of all where that element is among its competing phases."], "caution": "The crystal's structure or ground state is in some doubt; see the notes after the results.", "values": {"plasma_frequency_eV": 5.07, "rms_fermi_velocity_1e5_m_per_s": 6.9, "resistivity_times_mean_free_path_1e-16_ohm_m2": 13.5}, "structure": {"cell": {"a": 5.854}, "sites": [["Co", "4a", 0, 0, 0], ["Ru", "4b", 0.5, 0.5, 0.5], ["Ga", "4c", 0.25, 0.25, 0.25], ["Al", "4d", 0.75, 0.75, 0.75]], "relaxed_in": "r²SCAN", "starting_structure": "a calculated one from the Alexandria database"}, "ground_state": {"method": "r²SCAN", "program": "dft", "energy_above_hull_meV_per_atom": 32, "magnetic_order": "antiferromagnetic"}, "notes_on_the_results": {"notes": ["On their own k-mesh, these sums have 0.26 states per eV and atom at the Fermi level.", "The remaining notes are on the crystal's structure and ground state.", "Only some starts reach its moments, and DFT often gives such a metal moments that the real one lacks, so this one's may not be real."]}, "run_times": {"this_property": ["r²SCAN single point with band energies, 3 runs (8 atoms, 2,048 k-points, spin-polarised): from 22 s (bands at 98 k-points) to 26 s (bands at 213 k-points) on 16 vCPUs (AMD EPYC), summing to 72 s.", "BoltzTraP2, band interpolation and Boltzmann transport, 2 runs (8 atoms, 12 bands): 10 s (98 irreducible k-points) and 15 s (213 irreducible k-points) on 4 vCPUs (AMD EPYC).", "Together these used 21 vCPU-minutes."]}}